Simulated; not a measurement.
{"formula": "GeAs2Se4", "space_group": "R-3m", "property": "surface energy and band edges", "of": {"face": "(1 0 -1 4)", "termination": "Se, with As at 0.57 Å beneath it as cut"}, "method": {"name": "r²SCAN+rVV10 on a slab, with HSE06 for the band edges that are marked so", "program": "dft", "known_error": "In our tests on ten faces, ionisation energies were on average 0.4 eV off in HSE06 and 0.8 in r²SCAN, and up to 1.1 and 1.7 too low (MgO), and seven faces' affinities 0.3 and 0.4 eV off on average, and up to 0.9 and 1.2; the surface energy is untested."}, "notes": ["Layers, chains or molecules can stay where the learned potential left them, with forces under the limit, so the outer atoms' moves are unsure.", "The cut parts a slightly buckled plane of atoms, and a face that ends in the whole plane can have very different values.", "The cut breaks 7.9 As–Se (2.62 to 2.82 Å) and 3.9 Ge–Se (2.75 Å) bonds per nm², for the two new faces together.", "The slab is bare and stoichiometric. A learned potential (PET-OMat) chose its cut and starting positions, from which r²SCAN+rVV10 relaxed it, with its middle held. A reconstruction may have been missed."], "caution": "Some of these results are doubtful; see the notes after them.", "structure": {"cell": {"a": 3.82, "c": 37.696}, "sites": [["Ge", "3a", 0, 0, 0], ["As", "6c", 0, 0, 0.4239], ["Se", "6c", 0, 0, 0.1282], ["Se", "6c", 0, 0, 0.2896]], "relaxed_in": "r²SCAN+rVV10", "starting_structure": "a calculated one, made by putting other elements into a structure from the Materials Project or the Crystallography Open Database and relaxing it with the learned potential PET-OMat", "slab": {"atoms": 42, "thickness_A": 18.7, "surface_cell": {"a": 3.82, "b": 13.32, "gamma": 90.0}}}, "values": {"surface_energy_J_per_m2": 0.33, "ionisation_energy_eV": 4.99, "electron_affinity_eV": 4.37, "ionisation_energy_hse06_eV": 5.09, "electron_affinity_hse06_eV": 4.26, "gap_at_face_eV": 0.62, "tensile_surface_stress_averaged_over_directions_N_per_m": 0.2, "outer_atoms_move_out_from_slab_middle_A": {"Se": -0.12}}, "ground_state": {"method": "r²SCAN+rVV10", "program": "dft", "energy_above_hull_meV_per_atom": 73, "magnetic_order": "none"}, "notes_on_the_results": {"notes": ["Relaxed in a learned potential, the crystal itself gains a little by distorting, which may have lowered this surface energy by up to 0.03 J/m².", "The surface stress isn't converged with thickness: a thinner slab gives -0.4 N/m.", "Another cut of this face, which the learned potential puts about as low or lower, wasn't calculated to the end or failed a check.", "The remaining notes are on the crystal's structure and ground state.", "At its size, the gap in r²SCAN+rVV10 is typically 20 to 40% too narrow, by our tests, and can be under half the real one."]}, "run_times": {"this_property": ["The learned potential PET-OMat, first guess at the structure, which DFT may not use (7 atoms): 8 s on 4 vCPUs (AMD EPYC).", "The learned potential PET-OMat, screening and relaxations of candidate slabs, 3 runs (at most 128 atoms): from 54 s (1 face) to 2.8 min (15 faces) on 16 vCPUs, summing to 5.0 min.", "r²SCAN+rVV10 relaxation in a fixed cell (7 atoms, 36 k-points, cell with vacuum, 4 steps): 17 s on 4 vCPUs (Intel Xeon Platinum 8124M).", "r²SCAN+rVV10 single point, 6 runs: from 6 s (7 atoms, 25 k-points, cell with vacuum) to 20 s (7 atoms, 264 k-points) on 4 vCPUs (AMD EPYC), summing to 76 s.", "r²SCAN+rVV10 single point, 14 runs: from 9 s (14 atoms, 96 k-points) to 99 s (84 atoms, 12 k-points, cell with vacuum) on 16 vCPUs (AMD EPYC), summing to 8.1 min.", "r²SCAN+rVV10 relaxation in a fixed cell, 9 runs (cell with vacuum): from 9 s (14 atoms, 36 k-points, 4 steps) to 2.3 min (84 atoms, 6 k-points, 7 steps) on 16 vCPUs (AMD EPYC), summing to 9.6 min.", "r²SCAN+rVV10 single point with band energies, 5 runs (cell with vacuum): from 9 s (14 atoms, 64 k-points, bands at 16 k-points) to 3.5 min (84 atoms, 8 k-points, bands at 17 k-points) on 16 vCPUs (AMD EPYC), summing to 8.2 min.", "r²SCAN+rVV10 single point with band energies, 2 runs (7 atoms, bands at 1 k-point): 6 s (98 k-points) and 7 s (128 k-points) on 4 vCPUs (AMD EPYC).", "HSE06 single point with band energies (7 atoms, 98 k-points, bands at 7 k-points): 18 s on 16 vCPUs (AMD EPYC).", "HSE06 single point, 5 runs (cell with vacuum): from 10 s (7 atoms, 25 k-points) to 8.5 min (56 atoms, 6 k-points) on 16 vCPUs (AMD EPYC), summing to 18 min.", "Together these used 13 vCPU-hours.", "These runs were for 5 cuts of its faces together."]}}